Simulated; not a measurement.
{"formula": "MnAgAu4Al2", "space_group": "R-3m", "property": "magnetic ground state among collinear orders", "method": {"name": "r²SCAN", "program": "dft", "known_error": "On metals of V to Ni other than oxides and halides in our tests, it told rightly whether a magnet has a net moment or is an antiferromagnet in 82 of 96, made strong magnets' net moments 14% too large on average, and gave moments to 13 of 22 that have no magnetic order. Its competing phases and elements may have used any of our builds. Put on one zero, their energies agreed within 0.13 meV per atom in nine of ten, but about one magnetic run in fifty ended in another state."}, "notes": ["The moments are spins alone, and a site's is that within a sphere whose radius is about 0.4 of its atom's shortest bond.", "The values with spin–orbit coupling rest on a further run, with no atom moved and the spins started along c. All the others leave it out.", "Plain r²SCAN's moments in the antiferromagnetic metals that we tested were about right where the measured ones are large, but 1 to 2 μB too high where those are about 2 μB or less. Plain r²SCAN also gives moments, small or large, to many metals that have no magnetic order."], "caution": "Some of these results are doubtful; see the notes after them.", "structure": {"cell": {"a": 4.524, "c": 22.236}, "sites": [["Mn", "3a", 0, 0, 0], ["Ag", "3b", 0, 0, 0.5], ["Au", "6c", 0, 0, 0.1203], ["Au", "6c", 0, 0, 0.3701], ["Al", "6c", 0, 0, 0.2483]], "relaxed_in": "r²SCAN", "starting_structure": "a calculated one from the Alexandria database"}, "values": {"magnetic_order": "antiferromagnetic", "kind_of_order_is_decided_in_this_method": true, "net_moment_μB_per_formula_unit": 0.0, "site_moments_μB": {"Mn": [4.04, -4.04]}, "with_spin_orbit": {"sizes_of_spin_moments_μB": {"Mn": 4.02}}, "without_it_on_the_same_k_points": {"sizes_of_spin_moments_μB": {"Mn": 4.02}}, "list_of_orders": [{"order": "the ground state's order (spins opposed in none of the Mn–Mn pairs at 4.53 Å and all at 7.85 Å)", "energy_meV_per_magnetic_atom": -46}, {"order": "parallel spins", "energy_meV_per_magnetic_atom": 0}, {"order": "spins opposed in 2/3 of the Mn–Mn pairs at 4.53 Å and 1/3 at 7.85 Å", "energy_meV_per_magnetic_atom": 22}, {"order": "spins opposed in 2/3 of the Mn–Mn pairs at 4.53 Å and 2/3 at 7.85 Å", "energy_meV_per_magnetic_atom": 29}]}, "ground_state": {"method": "r²SCAN", "program": "dft", "energy_above_hull_meV_per_atom": 38}, "notes_on_the_results": {"notes": ["By their coarse meshes of k-points, the list's energies can be several meV off.", "Spins are parallel out to 7.84 Å, and opposed in all of the Mn–Mn pairs at 7.86 Å and in none at 9.05 Å. The spins form alternating (001) layers, 7.4 Å apart.", "This is the lowest state found from four collinear starts. The list's distances and energies, per Mn, are from rougher runs with fewer k-points, on the structure relaxed from parallel spins. With the two compared states relaxed and with the full k-points, this state lies 27 meV per Mn below parallel spins."]}}